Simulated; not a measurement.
{"formula": "PdP4F12", "space_group": "I-43m", "property": "Bader charges", "method": {"name": "r²SCAN+rVV10, with Bader's analysis of the density", "program": "our DFT code", "known_error": "In our tests on over 100 crystals, our DFT code's and VASP's mean charges of an element differed by 0.01 e in the median, and by about 0.3 e at most, in perchlorates, where our DFT code's match a calculation with all the electrons."}, "notes": ["A Bader charge is not an oxidation state: in a salt it's usually smaller, and in an alloy it also counts how the atoms share the space.", "Our own script averages the atoms' charges, and gives any maximum of the density on a bond between two like atoms of a non-metal or metalloid to those atoms.", "The remaining notes are on the crystal's structure and ground state.", "In a crystal of molecules, the gap in r²SCAN+rVV10 was typically 35 to 45% narrower than by G₀W₀ in our tests."], "values": {"mean_charges_e": {"Pd": -0.22, "P": 2.51, "F": -0.82}, "mean_basin_volumes_Å3": {"Pd": 24.3, "P": 9.9, "F": 16.2}}, "structure": {"cell": {"a": 8.06}, "sites": [["Pd", "2a", 0, 0, 0], ["P", "8c", 0.1615, 0.1615, 0.1615], ["F", "24g", 0.1478, 0.1478, 0.3544]], "relaxed_in": "r²SCAN+rVV10", "starting_structure": "a calculated one, made by putting other elements into a structure from the Materials Project or the Crystallography Open Database and relaxing it with the learned potential PET-OMat"}, "ground_state": {"method": "r²SCAN+rVV10", "program": "our DFT code", "energy_above_hull_meV_per_atom": 13, "magnetic_order": "none"}, "run_times": {"this_property": ["Our DFT code, r²SCAN+rVV10 single point with Bader charges (17 atoms, 6×6×6 k-mesh): 50 s on 4 vCPUs (Intel Xeon)."]}}